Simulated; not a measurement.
{"formula": "BeIBr", "space_group": "Ima2", "property": "electric field gradients and quadrupole couplings", "method": {"name": "r²SCAN+rVV10", "program": "dft", "known_error": "In our tests on 74 crystals, 83 quadrupole couplings of various elements lay typically 10% from the measured ones, and within 25% four times in five, though small ones can be far off."}, "notes": ["The gradients are for atoms at rest. Vzz is the tensor's principal value of largest size. A coupling is the size of eQVzz/h, for the isotope's tabulated quadrupole moment Q (Stone, IAEA, INDC(NDS)-0833, 2021).", "Spin–orbit coupling is left out, which can move the gradients at and beside I. In our tests it moved some heavy elements' by next to nothing, and Bi's in Bi₂Se₃ by over half.", "The remaining notes are on the crystal's structure and ground state.", "The gap of a halide in r²SCAN+rVV10 is typically 25 to 35% too narrow, by our tests.", "With spin–orbit coupling a gap in r²SCAN+rVV10 is usually too narrow, so it needn't be nearer the real one than the gap without."], "structure": {"cell": {"a": 5.757, "b": 5.914, "c": 10.799}, "sites": [["Be", "4a", 0, 0, 0], ["I", "4b", 0.25, 0.2379, 0.1239], ["Br", "4b", 0.25, 0.6942, 0.3896]], "relaxed_in": "r²SCAN+rVV10", "starting_structure": "a calculated one from the Open Quantum Materials Database"}, "values": {"sites": {"Be": {"Vzz_1e21_V_per_m2": 0.03, "asymmetry": 0.78, "isotope": "9Be", "quadrupole_coupling_size_MHz": 0.039, "highest_NQR_line_MHz": 0.021}, "I": {"Vzz_1e21_V_per_m2": -33.8, "asymmetry": 0.27, "isotope": "127I", "quadrupole_coupling_size_MHz": 562, "highest_NQR_line_MHz": 166}, "Br": {"Vzz_1e21_V_per_m2": -23.3, "asymmetry": 0.03, "Vzz_axis": "at 90° to its shortest bond (to Be)", "isotope": "79Br", "quadrupole_coupling_size_MHz": 174, "highest_NQR_line_MHz": 86.9}}}, "ground_state": {"method": "r²SCAN+rVV10", "program": "dft", "energy_above_hull_meV_per_atom": 13, "magnetic_order": "none"}, "notes_on_the_results": {"notes": ["Among the atoms of Br, Vzz lies along 2 different directions.", "By Löwdin's projections, Br's p orbital along the axis of Vzz holds 1.88 electrons, and the two across it 1.66 each on average. These counts move charge from anions to cations, so they compare only between sites with like neighbours, and to about 0.03 electron. In our tests such counts followed large changes of a gradient, but not always those of about 10%."]}, "run_times": {"this_property": ["r²SCAN+rVV10 single point with electric field gradients (6 atoms, 240 k-points): 29 s on 4 vCPUs (Intel Xeon).", "r²SCAN+rVV10 single point (6 atoms, 240 k-points): 35 s on 4 vCPUs (Intel Xeon).", "Together these used 4.3 vCPU-minutes."]}}